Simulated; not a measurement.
{"formula": "Cr2SnTe4", "space_group": "Fd-3m", "property": "Mössbauer parameters", "of": {"nucleus": "119Sn"}, "method": {"name": "r²SCAN+rVV10", "program": "dft", "known_error": "In our tests its isomer shifts missed 27 measured ones by 0.12 mm/s on average, and its splittings were typically a quarter off, and too large for tin(II)."}, "notes": ["The parameters are for atoms at rest. Velocities are for the γ ray of 23.87 keV.", "The hyperfine field rests on the calculated magnetic order, leaves out its orbital and dipolar parts, and isn't given as a value. At Sb in Pd₂MnSb it was 15% too large (Phys. Rev. C 13, OSTI 7362589).", "The isomer shift is against CaSnO₃ or SnO₂, from the density at the nucleus by a straight line that is fitted to the measured shifts of 27 sites. How well it ranks similar crystals hasn't been tested.", "The values leave out spin–orbit coupling.", "The remaining notes are on the crystal's structure and ground state.", "r²SCAN+rVV10 can give a metal moments that are too large, or that the real one lacks, and can choose the wrong order."], "structure": {"origin_choice": 2, "cell": {"a": 11.86}, "sites": [["Cr", "16c", 0, 0, 0], ["Sn", "8b", 0.375, 0.375, 0.375], ["Te", "32e", 0.233, 0.233, 0.233]], "relaxed_in": "r²SCAN+rVV10", "starting_structure": "a calculated one from the Alexandria database"}, "values": {"sites": {"Sn": {"isomer_shift_mm_per_s": 3.02, "quadrupole_splitting_mm_per_s": 0, "contact_hyperfine_field_T": null}}}, "ground_state": {"method": "r²SCAN+rVV10", "program": "dft", "energy_above_hull_meV_per_atom": 92, "magnetic_order": "ferromagnetic"}, "notes_on_the_results": {"notes": ["At Sn the calculation gives a contact hyperfine field of −94.7 T, counted as positive along the crystal's net spin moment.", "By Löwdin's projections, Sn's valence shell holds 1.72 s and 2.10 p electrons. These counts move charge from anions to cations, so they compare only between sites with like neighbours, and to about 0.03 electron. In a few test crystals an s electron was worth about +3.6 mm/s of shift, and a p electron −0.4."]}, "run_times": {"this_property": ["r²SCAN+rVV10 single point with electric field gradients, 2 runs (14 atoms, spin-polarised): 19 s (6×6×6 k-mesh) and 56 s (8×8×8 k-mesh) on 16 vCPUs.", "r²SCAN+rVV10 single point (14 atoms, 6×6×6 k-mesh, spin-polarised): 19 s on 16 vCPUs (AMD EPYC).", "Together these used 25 vCPU-minutes."]}}